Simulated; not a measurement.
{"series": "Core levels after adsorption of TiCl4 on bare HfO₂", "what_changes": "its form and face", "about": "These values are gathered from the members' own records, and the series may have further members that aren't given here. A pair of members is compared in the methods that have both. The methods disagree on it if two put it in opposite orders, each by more than any stated margin, and it's otherwise too close to tell if one is within that margin. Signs are counted likewise. A percentage is null where the mean size is within the margin. Agreement between methods doesn't show that they're right.", "quantities": [{"quantity": "Ti 2p3/2 binding energy from the clean face's vacuum level, in eV", "methods_and_checks": ["Plane-wave PAW DFT in VASP 6.6.1, as the difference of total energies with and without a core hole, corrected on a surface for the hole's periodic images. Each functional takes the same structure, which r²SCAN+rVV10 in our DFT code relaxed, mostly from a learned potential's proposal. Each element's binding energies are tied to one measured line, so the functionals' agreement on their size shows little, and it's their changes between members that test them. The runs have a frozen core, and on our test molecules r²SCAN's 2p shifts of Al, Si, P and S were on average 6 to 7% larger than all-electron PySCF's, by up to 0.6 eV, and some metals' were off by as large a share or more. A small shift whose initial- and final-state parts nearly cancel can be off by a larger one. A member with unlike atoms of an element gives the sort that its note names. Unless the quantity names an element, that atom can be of another element from one member to the next, as the one that binds comes first. Outside metals each face has its own zero, its vacuum level, so a change of binding energy between faces includes that of their potentials, and spectra wouldn't show it as it stands. Members can differ in their site and coverage, and their own records have the known errors."], "members": [{"member": "bare monoclinic HfO₂(-111)", "note": "2p3/2 of Ti in TiCl4, bonded to 4 Cl, and to O of the surface; its own record has a doubt; its sort is unchecked against measurements. Its energy was slow to settle, probably as electrons drifted into a level that the hole pulls down, so every functional's value may include some or all of that transfer. Its values, but for PBEsol's, are from a second start, which stops sooner, with less transfer of electrons, and where a transfer is real the first may be the better.", "HSE06": 463.59, "PBEsol": 462.98}, {"member": "bare monoclinic HfO₂(001)", "note": "2p3/2 of Ti in TiCl4, bonded to 4 Cl, and to O of the surface; its own record has a doubt; its sort is unchecked against measurements. Its energy was slow to settle, probably as electrons drifted into a level that the hole pulls down, so every functional's value may include some or all of that transfer.", "r²SCAN": 463.48, "HSE06": 463.65, "PBEsol": 463.06}]}, {"quantity": "shift from free TiCl4's Ti bonded to 4 Cl, in eV", "methods_and_checks": ["Plane-wave PAW DFT in VASP 6.6.1, as the difference of total energies with and without a core hole, corrected on a surface for the hole's periodic images. Each functional takes the same structure, which r²SCAN+rVV10 in our DFT code relaxed, mostly from a learned potential's proposal. Each element's binding energies are tied to one measured line, so the functionals' agreement on their size shows little, and it's their changes between members that test them. The runs have a frozen core, and on our test molecules r²SCAN's 2p shifts of Al, Si, P and S were on average 6 to 7% larger than all-electron PySCF's, by up to 0.6 eV, and some metals' were off by as large a share or more. A small shift whose initial- and final-state parts nearly cancel can be off by a larger one. A member with unlike atoms of an element gives the sort that its note names. Unless the quantity names an element, that atom can be of another element from one member to the next, as the one that binds comes first. Outside metals each face has its own zero, its vacuum level, so a change of binding energy between faces includes that of their potentials, and spectra wouldn't show it as it stands. Members can differ in their site and coverage, and their own records have the known errors."], "members": [{"member": "bare monoclinic HfO₂(-111)", "note": "2p3/2 of Ti in TiCl4, bonded to 4 Cl, and to O of the surface; counted from free TiCl4's Ti bonded to 4 Cl; its own record has a doubt; its sort is unchecked against measurements. Its energy was slow to settle, probably as electrons drifted into a level that the hole pulls down, so every functional's value may include some or all of that transfer. Its values, but for PBEsol's, are from a second start, which stops sooner, with less transfer of electrons, and where a transfer is real the first may be the better.", "HSE06": -1.37, "PBEsol": -1.57}, {"member": "bare monoclinic HfO₂(001)", "note": "2p3/2 of Ti in TiCl4, bonded to 4 Cl, and to O of the surface; counted from free TiCl4's Ti bonded to 4 Cl; its own record has a doubt; its sort is unchecked against measurements. Its energy was slow to settle, probably as electrons drifted into a level that the hole pulls down, so every functional's value may include some or all of that transfer.", "r²SCAN": -1.48, "HSE06": -1.3, "PBEsol": -1.49}]}, {"quantity": "Cl 2p3/2 binding energy from the clean face's vacuum level, in eV", "methods_and_checks": ["Plane-wave PAW DFT in VASP 6.6.1, as the difference of total energies with and without a core hole, corrected on a surface for the hole's periodic images. Each functional takes the same structure, which r²SCAN+rVV10 in our DFT code relaxed, mostly from a learned potential's proposal. Each element's binding energies are tied to one measured line, so the functionals' agreement on their size shows little, and it's their changes between members that test them. The runs have a frozen core, and on our test molecules r²SCAN's 2p shifts of Al, Si, P and S were on average 6 to 7% larger than all-electron PySCF's, by up to 0.6 eV, and some metals' were off by as large a share or more. A small shift whose initial- and final-state parts nearly cancel can be off by a larger one. A member with unlike atoms of an element gives the sort that its note names. Unless the quantity names an element, that atom can be of another element from one member to the next, as the one that binds comes first. Outside metals each face has its own zero, its vacuum level, so a change of binding energy between faces includes that of their potentials, and spectra wouldn't show it as it stands. Members can differ in their site and coverage, and their own records have the known errors."], "members": [{"member": "bare monoclinic HfO₂(-111)", "note": "2p3/2 of Cl in TiCl4, bonded to Ti, and to Hf of the surface; its sort is unchecked against measurements", "r²SCAN": 204.25, "HSE06": 204.31, "PBEsol": 204.25}, {"member": "bare monoclinic HfO₂(001)", "note": "2p3/2 of Cl in TiCl4, bonded to Ti, and to 2 Hf of the surface; its sort is unchecked against measurements", "r²SCAN": 204.92, "HSE06": 204.98, "PBEsol": 204.91}], "agreement": {"margin": 0.1, "all methods": {"on_each_member's_sign": {"agree": 2, "disagree": 0}, "on_each_pair's_order": {"agree": 1, "disagree": 0}}, "HSE06 against r²SCAN": {"on_each_member's_sign": {"agree": 2, "disagree": 0}, "on_each_pair's_order": {"agree": 1, "disagree": 0}, "mean_difference": 0.06, "mean_absolute_difference_as_percent_of_the_mean_size": 0.0, "mean_absolute_difference_in_changes_between_members_as_percent_of_their_mean_size": 0.0}, "PBEsol against r²SCAN": {"on_each_member's_sign": {"agree": 2, "disagree": 0}, "on_each_pair's_order": {"agree": 1, "disagree": 0}, "mean_difference": -0.005, "mean_absolute_difference_as_percent_of_the_mean_size": 0.0, "mean_absolute_difference_in_changes_between_members_as_percent_of_their_mean_size": 1.5}}}, {"quantity": "shift from free TiCl4's Cl bonded to Ti, in eV", "methods_and_checks": ["Plane-wave PAW DFT in VASP 6.6.1, as the difference of total energies with and without a core hole, corrected on a surface for the hole's periodic images. Each functional takes the same structure, which r²SCAN+rVV10 in our DFT code relaxed, mostly from a learned potential's proposal. Each element's binding energies are tied to one measured line, so the functionals' agreement on their size shows little, and it's their changes between members that test them. The runs have a frozen core, and on our test molecules r²SCAN's 2p shifts of Al, Si, P and S were on average 6 to 7% larger than all-electron PySCF's, by up to 0.6 eV, and some metals' were off by as large a share or more. A small shift whose initial- and final-state parts nearly cancel can be off by a larger one. A member with unlike atoms of an element gives the sort that its note names. Unless the quantity names an element, that atom can be of another element from one member to the next, as the one that binds comes first. Outside metals each face has its own zero, its vacuum level, so a change of binding energy between faces includes that of their potentials, and spectra wouldn't show it as it stands. Members can differ in their site and coverage, and their own records have the known errors."], "members": [{"member": "bare monoclinic HfO₂(-111)", "note": "2p3/2 of Cl in TiCl4, bonded to Ti, and to Hf of the surface; counted from free TiCl4's Cl bonded to Ti; its sort is unchecked against measurements", "r²SCAN": -1.78, "HSE06": -1.75, "PBEsol": -1.77}, {"member": "bare monoclinic HfO₂(001)", "note": "2p3/2 of Cl in TiCl4, bonded to Ti, and to 2 Hf of the surface; counted from free TiCl4's Cl bonded to Ti; its sort is unchecked against measurements", "r²SCAN": -1.11, "HSE06": -1.09, "PBEsol": -1.12}], "agreement": {"margin": 0.1, "all methods": {"on_each_member's_sign": {"agree": 2, "disagree": 0}, "on_each_pair's_order": {"agree": 1, "disagree": 0}}, "HSE06 against r²SCAN": {"on_each_member's_sign": {"agree": 2, "disagree": 0}, "on_each_pair's_order": {"agree": 1, "disagree": 0}, "mean_difference": 0.025, "mean_absolute_difference_as_percent_of_the_mean_size": 1.7, "mean_absolute_difference_in_changes_between_members_as_percent_of_their_mean_size": 1.5}, "PBEsol against r²SCAN": {"on_each_member's_sign": {"agree": 2, "disagree": 0}, "on_each_pair's_order": {"agree": 1, "disagree": 0}, "mean_difference": 0.0, "mean_absolute_difference_as_percent_of_the_mean_size": 0.7, "mean_absolute_difference_in_changes_between_members_as_percent_of_their_mean_size": 3.0}}}, {"quantity": "shift from the substrate's own line, of a surface atom that the species has changed, in eV", "methods_and_checks": ["Plane-wave PAW DFT in VASP 6.6.1, as the difference of total energies with and without a core hole, corrected on a surface for the hole's periodic images. Each functional takes the same structure, which r²SCAN+rVV10 in our DFT code relaxed, mostly from a learned potential's proposal. Each element's binding energies are tied to one measured line, so the functionals' agreement on their size shows little, and it's their changes between members that test them. The runs have a frozen core, and on our test molecules r²SCAN's 2p shifts of Al, Si, P and S were on average 6 to 7% larger than all-electron PySCF's, by up to 0.6 eV, and some metals' were off by as large a share or more. A small shift whose initial- and final-state parts nearly cancel can be off by a larger one. A member with unlike atoms of an element gives the sort that its note names. Unless the quantity names an element, that atom can be of another element from one member to the next, as the one that binds comes first. Outside metals each face has its own zero, its vacuum level, so a change of binding energy between faces includes that of their potentials, and spectra wouldn't show it as it stands. Members can differ in their site and coverage, and their own records have the known errors."], "members": [{"member": "bare monoclinic HfO₂(-111)", "note": "4f7/2 of surface Hf bonded to 6 O, and to Cl of the species; its sort is unchecked against measurements", "r²SCAN": 0.14, "HSE06": 0.16, "PBEsol": 0.12}, {"member": "bare monoclinic HfO₂(001)", "note": "4f7/2 of surface Hf bonded to 5 O, and to Cl of the species; its sort is unchecked against measurements", "r²SCAN": -0.05, "HSE06": -0.03, "PBEsol": -0.04}], "agreement": {"margin": 0.1, "all methods": {"on_each_member's_sign": {"agree": 1, "disagree": 0, "too_close_to_tell": 1}, "on_each_pair's_order": {"agree": 1, "disagree": 0}}, "HSE06 against r²SCAN": {"on_each_member's_sign": {"agree": 1, "disagree": 0, "too_close_to_tell": 1}, "on_each_pair's_order": {"agree": 1, "disagree": 0}, "mean_difference": 0.02, "mean_absolute_difference_as_percent_of_the_mean_size": null, "mean_absolute_difference_in_changes_between_members_as_percent_of_their_mean_size": 0.0}, "PBEsol against r²SCAN": {"on_each_member's_sign": {"agree": 1, "disagree": 0, "too_close_to_tell": 1}, "on_each_pair's_order": {"agree": 1, "disagree": 0}, "mean_difference": -0.005, "mean_absolute_difference_as_percent_of_the_mean_size": null, "mean_absolute_difference_in_changes_between_members_as_percent_of_their_mean_size": 15.8}}}]}